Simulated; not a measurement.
{"formula": "Cs2CeThSe4", "space_group": "P2/m", "property": "band gap", "method": {"name": "HSE06, without phonons or spin–orbit coupling", "program": "dft", "known_error": "In our tests HSE06 left no gap in two magnets that are measured to have one of about 1 eV or more."}, "notes": ["The calculation keeps the crystal's symmetry, so it could miss a gap that needs orbitals or charges to order, or atoms to pair.", "The remaining notes are on the crystal's structure and ground state.", "r²SCAN leaves the 4f electron of trivalent Ce at the Fermi level, which can make an insulator a metal. A partly filled 4f shell has several states in r²SCAN, and a calculation can end in one that is up to 0.1 eV per atom above the lowest.", "r²SCAN+rVV10 can give a metal moments that are too large, or that the real one lacks, and can choose the wrong order."], "caution": "Some of these results are doubtful; see the notes after them.", "values": {"band_gap_eV": 0.0}, "structure": {"cell": {"a": 7.525, "b": 4.338, "c": 8.731, "beta": 106.65}, "sites": [["Cs", "1a", 0, 0, 0], ["Cs", "1e", 0.5, 0.5, 0], ["Ce", "1f", 0, 0.5, 0.5], ["Th", "1g", 0.5, 0, 0.5], ["Se", "2m", 0.2392, 0, 0.6944], ["Se", "2n", 0.2744, 0.5, 0.3055]], "relaxed_in": "r²SCAN+rVV10", "starting_structure": "a calculated one from the Alexandria database"}, "ground_state": {"method": "r²SCAN+rVV10", "program": "dft", "energy_above_hull_meV_per_atom": 16, "band_gap_eV": 0.0, "band_gap_with_spin_orbit_eV": 0.0, "magnetic_order": "antiferromagnetic", "kind_of_order_is_decided_in_this_method": false}, "notes_on_the_results": {"notes": ["HSE06's state is the lower of two that were found with the d or f orbitals filled differently, by 4 meV per atom.", "The remaining notes are on the crystal's structure and ground state.", "The magnetic order is undecided, since the lowest states are too close to rank with confidence."]}, "run_times": {"this_property": ["HSE06 single point with band energies, 2 runs (16 atoms, 30 k-points, bands at 12 k-points, spin-polarised): 23 to 65 min each on 32 vCPUs (Intel Xeon).", "PBEsol+U single point, 2 runs (16 atoms, 6 k-points, spin-polarised): 28 s to 6.3 min each on 4 vCPUs (Intel Xeon).", "PBEsol+U search for the lowest filling of the orbitals (16 atoms, 6 k-points, spin-polarised, light settings): 2.3 min on 4 vCPUs (Intel Xeon).", "Together these used 48 vCPU-hours."]}}